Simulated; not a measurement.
{"series": "Guests making the same hops into vacancies of amorphous Ti₄₇N₃₃O₂₀, in which only the guest changes", "guest": "Zn", "host": "amorphous Ti₄₇N₃₃O₂₀", "what": "One Zn atom on a site of Ti, hopping into a vacancy of that site's element beside it. A real glass needn't diffuse by vacancies, which can close up, above all when it's warm.", "method": "Plane-wave PAW DFT in our DFT code, in neutral cells at the host's own lattice, with a Gaussian smearing of 0.1 eV and no vibrational terms. r²SCAN relaxed the atoms to about 0.025 eV/Å, and ran climbing-image elastic bands to 0.06, at the one k-point (¼, ¼, ¼) and without the program's default test that a top has only one unstable direction. Its energies are single points with a search for lower electronic states, on a shifted 2×2×2 mesh, with a smooth cutoff centred on 540 eV, and are extrapolated to no smearing. PBEsol and RPBE have the same structures, scaled to the host's volume in that functional, with no relaxation or search of their own, so a very low barrier can come out negative. They start from r²SCAN's state, or for a foreign guest from V to Ni afresh, with a moment on it.", "search": "The learned potential PET-MAD-S 1.6 tried 24 random vacancies, each with up to three of its nearest like atoms. 20 stayed open at both ends of a hop with a barrier, and each took its easiest such hop. r²SCAN ran 12 of them for the host's own atom, and these are among those that it confirmed. So they aren't a fair sample of all its sites, and probably favour that atom over a guest. A guest starts from that atom's band. The potential also relaxed three bowed paths for it, and r²SCAN ran the lowest that went another way, if that was about as low. Other neighbours' hops, and the vacancy's way back round the guest, weren't tried.", "definitions": "The substitution energy is that of exchanging a host atom for the guest, with both elements as reservoirs. It and the binding count from any lower state to which the host relaxed once its atom was put back (host_settled_by_eV). A vacancy's formation energy is against its own element too. The binding is positive where the guest makes the vacancy cheaper to form. The barrier is the path's top over its start. The activation over the host's own atom is the guest's barrier, less that atom's on the same hop and less the binding. An element's reference is its crystal, relaxed in each functional: hexagonal close-packed Zn; hexagonal close-packed Ti. A rate is (kT/h) exp(−barrier/kT), with that prefactor assumed, for a guest that is already at the start. It ignores the hop back, and so is no rate of diffusion. Neighbours lie within 0.45 Å of the sum of the two covalent radii. Charges and volumes are Bader's, and are null where the program warned of unstable basins at or beside the guest, and for Be, whose charges proved erratic. Moments are Hirshfeld's, and in a host that is otherwise no magnet a small one on the cell alone may be an artefact. atoms_near lists those within 3.6 Å of the guest, by their x, y and z from it in Å. band is at the one k-point, and gives each image's distance of the guest from its start in Å, and its energy in eV. Of the other bands, an unfinished one was usually stopped as too high, so its top is no saddle, and one to no well ends under 0.05 eV below its top. band's_warnings are the program's own codes. estimated_change_at_a_relaxed_volume_eV comes from the pressures and the bulk modulus, and isn't included in any value.", "lab_check": "This sort of host hasn't been checked. In metallic glasses, changes between guests in the main method's mean activation over the host's own atom missed those in measured activation energies of diffusion by 105% of their size.", "known_errors": "Sites differ, and one guest's barriers in one host scatter by a median 60% of their mean. A missed path leaves a barrier too high. Twice as many bowed paths from another seed moved 48 barriers by a mean of 0.000 eV (0.0% of their mean size). Going from the one k-point to the mesh moved 1309 barriers of voids and vacancies by a mean of 0.05 eV (5% of their mean size), and a 3×3×3 mesh then moved 16 voids' barriers by a mean of 0.02 eV (1% of their mean size). VASP's r²SCAN, on the same structures, differed from 23 barriers by a mean of 0.005 eV (0.5% of their mean size). The test of a top's order left 13 voids' barriers unchanged, 12 of them in metallic glasses. Three more, in trial cells of nitrides, gave no comparison, as the repeat found a lower start. No larger cell was tried.", "the_host": {"cells": "3 periodic cells with no surface, chosen from four or five for a low energy and no strong Bragg peak, though so small a cell can be partly ordered or demixed. Learned potentials quenched them from the melt (NEP89, under 1 GPa, at about 400 K/ps; PET-MAD-S 1.6 at about 700 K/ps), with springs to keep hot anions from pairing. The learned PET-MAD-S 1.6 annealed each briefly and kept whichever of 400 or more local disturbances, swaps of unlike atoms among them, lowered it, and r²SCAN relaxed it to about zero stress. Such a glass can still settle further, and a deposited film can be more porous, less pure or crystalline.", "atoms_in_a_cell": {"N": 40, "O": 24, "Ti": 56}, "in_r²SCAN_without_spin": {"density_g_cm3": 4.66, "one_cell's_rough_bulk_modulus_GPa": 180, "states_at_the_Fermi_level_per_eV_and_atom": 0.39, "mean_Bader_charges_e": {"N": -1.72, "O": -1.32, "Ti": 1.79}}}, "over_the_hops": {"on_Ti_sites": {"substitution_energy_eV": {"count": 4, "mean": {"r²SCAN": 3.47, "PBEsol": 3.66, "RPBE": 3.31}, "r²SCAN's_range": [3.27, 3.87], "r²SCAN's_standard_error": 0.14, "methods'_agreement_beyond_0.05_eV": {"on_each_member's_sign": {"agree": 4, "disagree": 0}, "on_each_pair's_order": {"agree": 5, "disagree": 0, "too_close_to_tell": 1}}}, "binding_to_the_vacancy_eV": {"count": 1, "mean": {"r²SCAN": -0.11, "PBEsol": -0.14, "RPBE": -0.15}, "methods'_agreement_beyond_0.05_eV": {"on_each_member's_sign": {"agree": 1, "disagree": 0}}}, "barrier_eV": {"count": 1, "mean": {"r²SCAN": 0.12, "PBEsol": 0.22, "RPBE": 0.17}, "methods'_agreement_beyond_0.05_eV": {"on_each_member's_sign": {"agree": 1, "disagree": 0}}}, "activation_over_the_host's_own_atom_eV": {"count": 1, "mean": {"r²SCAN": -0.91, "PBEsol": -1.01, "RPBE": -0.83}, "methods'_agreement_beyond_0.05_eV": {"on_each_member's_sign": {"agree": 1, "disagree": 0}}}}}, "hops": [{"hop": 1, "cell": 1, "between_sites_of": "Ti", "doubts": ["Some of these results are doubtful; see the notes after them."], "barrier_eV": {"r²SCAN": 0.12, "PBEsol": 0.22, "RPBE": 0.17}, "end_over_start_eV": {"r²SCAN": 0.1, "PBEsol": 0.22, "RPBE": 0.15}, "substitution_energy_eV": {"r²SCAN": 3.41, "PBEsol": 3.55, "RPBE": 3.24}, "binding_to_the_vacancy_eV": {"r²SCAN": -0.11, "PBEsol": -0.14, "RPBE": -0.15}, "activation_over_the_host's_own_atom_eV": {"r²SCAN": -0.91, "PBEsol": -1.01, "RPBE": -0.83}, "barrier_of_the_host's_own_atom_eV": {"r²SCAN": 1.15, "PBEsol": 1.36, "RPBE": 1.15}, "vacancy's_formation_energy_with_no_guest_eV": {"r²SCAN": 2.46, "PBEsol": 2.42, "RPBE": 1.74}, "log10_of_the_hop's_rate_per_s": {"100 °C": {"r²SCAN": 11.2, "PBEsol": 10.0, "RPBE": 10.7, "spread": 1.2}, "400 °C": {"r²SCAN": 12.2, "PBEsol": 11.5, "RPBE": 11.9, "spread": 0.7}}, "in_r²SCAN": {"with_no_vacancy": {"distance_from_the_site_Å": 0.1, "neighbours": {"N": {"count": 3, "shortest_Å": 2.01, "mean_Å": 2.11}, "O": {"count": 2, "shortest_Å": 2.17, "mean_Å": 2.23}, "Ti": {"count": 8, "shortest_Å": 2.76, "mean_Å": 3.02}}, "charge_e": 1.06, "volume_Å³": 10.4, "moment_μB": 0.0, "cell's_moment_μB": 1.5}, "at_the_start": {"neighbours": {"N": {"count": 3, "shortest_Å": 2.06, "mean_Å": 2.17}, "O": {"count": 2, "shortest_Å": 2.04, "mean_Å": 2.08}, "Ti": {"count": 7, "shortest_Å": 2.7, "mean_Å": 3.06}}, "charge_e": 1.22, "volume_Å³": 9.8, "moment_μB": 0.0, "cell's_moment_μB": 0.2, "atoms_near": "O 1.48 -1.20 0.74; N -1.76 0.15 1.07; O 0.13 2.02 -0.58; N 0.70 -0.40 -2.00; N -0.58 -2.15 -0.54; Ti -0.58 1.30 -2.29; Ti 1.43 -2.21 -1.25; Ti 0.33 -2.70 1.33; Ti -2.37 -1.93 0.20; N 0.97 1.42 2.56; O 2.59 1.72 0.45; Ti -1.08 -1.62 -2.54; Ti 1.21 2.83 1.01; Ti -1.53 -1.07 2.67; Ti -1.09 1.73 2.67; Ti -3.21 0.48 -1.10"}, "at_the_top": {"neighbours": {"N": {"count": 1, "shortest_Å": 2.08, "mean_Å": 2.08}, "O": {"count": 2, "shortest_Å": 1.93, "mean_Å": 1.94}, "Ti": {"count": 4, "shortest_Å": 2.75, "mean_Å": 2.97}}, "charge_e": 1.29, "volume_Å³": 10.0, "moment_μB": 0.0, "cell's_moment_μB": 0.3, "atoms_near": "O 0.98 -1.47 0.78; O -0.44 1.81 -0.58; N 0.17 -0.65 -1.97; O 1.97 1.40 0.51; N -2.31 -0.09 1.14; N -1.11 -2.39 -0.51; Ti -1.18 1.04 -2.26; N 0.41 1.11 2.62; Ti 0.87 -2.49 -1.24; Ti 0.73 2.65 1.20; Ti -0.22 -2.93 1.35; Ti -1.64 1.45 2.68; Ti 2.40 0.79 2.39; Ti -1.62 -1.87 -2.50; Ti -2.88 -2.13 0.23"}, "moving_most_across_the_top": "the guest", "at_the_end": {"neighbours": {"N": {"count": 1, "shortest_Å": 2.06, "mean_Å": 2.06}, "O": {"count": 3, "shortest_Å": 2.05, "mean_Å": 2.15}, "Ti": {"count": 5, "shortest_Å": 2.68, "mean_Å": 3.0}}, "charge_e": 0.96, "volume_Å³": 12.1, "moment_μB": 0.0, "cell's_moment_μB": 0.4}, "jump_Å": 2.83, "neighbours_left_behind": 8, "other_atoms_that_moved_over_1_Å": [], "band": [[0.0, 0.0], [0.2, 0.04], [0.6, 0.15], [1.2, -0.04], [1.5, -0.1], [2.0, 0.0], [2.4, 0.12], [2.8, 0.1]], "band's_warnings": ["neb_end_point"], "moved_with_spin": false, "rise_in_the_cell's_pressure_from_start_to_top_GPa": 0.04, "estimated_change_at_a_relaxed_volume_eV": {"barrier": 0.0}}, "notes_on_the_results": {"doubts": ["The end lies under 0.05 eV below the top, on the band or in the single points, so the guest may fall straight back."]}}, {"hop": 2, "cell": 1, "between_sites_of": "Ti", "no_barrier": "From both sites the guest relaxed to within 1 Å of one place, so it makes no hop between them.", "no_binding": "The guest's places with and without the vacancy are 2.5 Å apart, so the difference between two sites would count as binding.", "doubts": ["At the start, the guest lies over 1 Å from its place in the hop of the host's own atom."], "substitution_energy_eV": {"r²SCAN": 3.33, "PBEsol": 3.55, "RPBE": 3.2}, "barrier_of_the_host's_own_atom_eV": {"r²SCAN": 0.71, "PBEsol": 0.8, "RPBE": 0.75}, "vacancy's_formation_energy_with_no_guest_eV": {"r²SCAN": 2.74, "PBEsol": 3.13, "RPBE": 2.19}, "in_r²SCAN": {"with_no_vacancy": {"distance_from_the_site_Å": 0.2, "neighbours": {"N": {"count": 5, "shortest_Å": 2.1, "mean_Å": 2.2}, "Ti": {"count": 9, "shortest_Å": 2.54, "mean_Å": 2.94}}, "charge_e": 1.03, "volume_Å³": 9.4, "moment_μB": 0.0, "cell's_moment_μB": 1.4}, "at_the_start": {"neighbours": {"N": {"count": 4, "shortest_Å": 1.98, "mean_Å": 2.03}, "Ti": {"count": 6, "shortest_Å": 2.82, "mean_Å": 2.9}}, "charge_e": 1.14, "volume_Å³": 10.8, "moment_μB": 0.0, "cell's_moment_μB": 0.4, "atoms_near": "N 0.26 -1.21 -1.54; N -1.86 0.43 0.54; N 1.75 0.49 0.92; N -0.07 -1.69 1.27; O -0.20 2.66 -0.46; Ti -2.08 -1.33 1.36; Ti 1.96 -1.69 1.16; Ti -1.48 2.31 0.91; Ti -0.21 -2.87 -0.35; Ti 1.42 2.42 0.92; Ti 2.20 -1.43 -1.48; N -0.18 2.63 2.36; N -2.33 -2.66 -0.05; Ti -0.50 -1.13 -3.33; N -2.32 -0.44 -2.68"}}}, {"hop": 3, "cell": 2, "between_sites_of": "Ti", "no_barrier": "From both sites the guest relaxed to within 1 Å of one place, so it makes no hop between them.", "no_binding": "The guest's places with and without the vacancy are 1.5 Å apart, so the difference between two sites might count as binding.", "doubts": ["At the start, the guest lies over 1 Å from its place in the hop of the host's own atom."], "substitution_energy_eV": {"r²SCAN": 3.27, "PBEsol": 3.47, "RPBE": 3.13}, "barrier_of_the_host's_own_atom_eV": {"r²SCAN": 0.88, "PBEsol": 0.92, "RPBE": 0.84}, "vacancy's_formation_energy_with_no_guest_eV": {"r²SCAN": 2.26, "PBEsol": 2.71, "RPBE": 1.71}, "in_r²SCAN": {"with_no_vacancy": {"distance_from_the_site_Å": 0.2, "neighbours": {"N": {"count": 3, "shortest_Å": 1.96, "mean_Å": 2.02}, "O": {"count": 1, "shortest_Å": 2.07, "mean_Å": 2.07}, "Ti": {"count": 9, "shortest_Å": 2.64, "mean_Å": 2.97}}, "charge_e": 1.05, "volume_Å³": 9.7, "moment_μB": 0.0}, "at_the_start": {"neighbours": {"N": {"count": 4, "shortest_Å": 2.06, "mean_Å": 2.16}, "Ti": {"count": 7, "shortest_Å": 2.71, "mean_Å": 2.91}}, "charge_e": 0.65, "volume_Å³": 12.8, "moment_μB": 0.0, "cell's_moment_μB": 0.6, "atoms_near": "N 0.30 0.42 -1.99; N -0.95 -1.49 1.11; N 1.39 -1.49 -0.61; N 1.03 0.96 1.90; Ti -0.56 2.37 -1.19; Ti -2.42 -0.26 1.29; Ti 0.71 -2.57 0.81; Ti -0.76 2.16 1.70; Ti 0.21 -0.60 2.81; O 1.41 2.61 -1.01; Ti 1.16 -1.41 -2.58; N -3.19 -0.16 -0.42; Ti 1.88 2.50 0.93; Ti 1.99 1.32 -2.42; O -1.88 2.95 0.26; O -1.62 -2.74 -1.48"}}}, {"hop": 4, "cell": 3, "between_sites_of": "Ti", "no_barrier": "The guest hardly rests at its start, as its path rises by under 0.05 eV, on the band or in the single points.", "no_binding": "The guest's places with and without the vacancy are 1.1 Å apart, so the difference between two sites might count as binding.", "doubts": ["At the start, the guest lies over 1 Å from its place in the hop of the host's own atom."], "substitution_energy_eV": {"r²SCAN": 3.87, "PBEsol": 4.08, "RPBE": 3.68}, "barrier_of_the_host's_own_atom_eV": {"r²SCAN": 0.94, "PBEsol": 1.1, "RPBE": 1.04}, "vacancy's_formation_energy_with_no_guest_eV": {"r²SCAN": 1.98, "PBEsol": 2.32, "RPBE": 1.37}, "in_r²SCAN": {"with_no_vacancy": {"distance_from_the_site_Å": 0.3, "neighbours": {"N": {"count": 4, "shortest_Å": 1.96, "mean_Å": 2.05}, "Ti": {"count": 9, "shortest_Å": 2.64, "mean_Å": 2.88}}, "charge_e": 1.09, "volume_Å³": 8.7, "moment_μB": 0.0, "cell's_moment_μB": 0.7}, "at_the_start": {"neighbours": {"N": {"count": 3, "shortest_Å": 1.86, "mean_Å": 1.95}, "Ti": {"count": 4, "shortest_Å": 2.67, "mean_Å": 2.81}}, "charge_e": 1.1, "volume_Å³": 11.0, "moment_μB": 0.0, "cell's_moment_μB": 1.3, "atoms_near": "N 1.82 0.35 -0.12; N -1.84 0.32 -0.26; N 0.21 -1.41 1.53; Ti 2.14 -1.39 0.78; Ti -2.13 -1.68 0.16; O -0.94 -2.18 -1.38; Ti -1.50 2.12 -0.92; N 0.23 2.77 -0.07; O -0.70 1.41 -2.58; Ti 2.04 2.29 0.45; O 1.61 -1.26 -2.50; N -1.16 1.05 2.88; Ti -0.49 2.69 1.90; Ti -2.77 0.90 1.63; N 1.42 1.93 2.34; Ti -1.13 -0.99 3.05; Ti 2.95 0.25 -1.71; O -2.24 2.67 0.90"}}}], "run_times": ["r²SCAN relaxations and elastic bands in our DFT code, for a hop into a vacancy, 4 runs (119 atoms): 23 to 35 s each on one H200.", "searches for lower electronic states, and single points in r²SCAN, PBEsol and RPBE, in our DFT code, 7 runs (119 to 120 atoms): 40 to 218 s each on one H200.", "a search for paths on the learned potential PET-MAD-S 1.6, 4 runs (119 atoms): 64 to 717 s each on 4 vCPUs (AMD EPYC, Intel Xeon).", "r²SCAN relaxations and elastic bands in our DFT code, for a hop into a vacancy, 4 runs (119 atoms): 16 to 43 s each on one H100.", "searches for lower electronic states, and single points in r²SCAN, PBEsol and RPBE, in our DFT code, 8 runs (119 to 120 atoms): 41 to 289 s each on one H100.", "r²SCAN relaxations in our DFT code, of a guest on the host's site, 4 runs (120 atoms): 160 to 305 s each on 8 vCPUs (AMD EPYC, Intel Xeon).", "r²SCAN relaxation of an element's crystal in our DFT code, 2 runs (2 atoms): 15 to 49 s each on 8 vCPUs (AMD EPYC, Intel Xeon).", "PBEsol relaxation of an element's crystal in our DFT code, 2 runs (2 atoms): 12 to 19 s each on 8 vCPUs (AMD EPYC).", "RPBE relaxation of an element's crystal in our DFT code, 2 runs (2 atoms): 12 to 20 s each on 8 vCPUs (AMD EPYC)."]}